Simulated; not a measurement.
{"formula": "AgAuAl2Te4", "space_group": "I-4", "property": "lattice thermal conductivity", "of": {"temperature_K": 300}, "method": {"name": "the phonons' Boltzmann equation with three-phonon, four-phonon and isotope scattering, and wave-like tunnelling between branches, on forces from r²SCAN+rVV10", "program": "The DFT code, phono3py 4.13 and FourPhonon 1.3, with our own scripts for the force constants", "known_error": "In our test of r²SCAN near 300 K on 7 crystals with such strongly damped phonons, it was typically a factor of 1.4 from the measured value, and mostly too low."}, "notes": ["Ag and Au are ordered here on sites with like surroundings, over which a real sample may mix them at random. The conductivity is the ordered model's. Scattering by disorder is left out, so the disordered alloy's may be several times lower, above all where it mixes unlike masses.", "The conductivity is a mean over directions, for the perfect lattice as it is at 0 K, whether or not that survives to this temperature.", "The force constants were fitted to the forces in 178 randomly displaced supercells, with Born charges found by perturbation theory with r²SCAN.", "The strongest bonds set the cubic forces' share, which says little of a loosely held atom.", "The carriers' medians are weighted by the heat that each mode carries, and that of the free path needn't be the product of the other two. These medians follow whichever modes still carry the heat, so more scattering can raise them.", "Branches are counted from the lowest at each wavevector.", "The phonons' mesh has 1,210 wavevectors, and a listed mode's share of the heat is that of all its equivalent wavevectors together. The modes nearest Γ also stand for the longer waves that the mesh misses, so their shares, and those of the lowest frequencies, depend on the mesh. The four-phonon rates are sampled at random, so the lifetime and share of a mode that is scattered mostly that way can be far off.", "Tunnelling between branches is in the conductivity, and is left out of the shares of the heat and of the medians.", "Wavevectors q are in the reciprocal axes of the conventional cell.", "The values leave out spin–orbit coupling.", "The remaining notes are on the crystal's structure and ground state.", "r²SCAN+rVV10 puts Cu's and Ag's filled d levels too high, so such a compound's gap is typically 0.6 to 1.1 eV too narrow, and can close.", "With spin–orbit coupling a gap in r²SCAN+rVV10 is usually too narrow, so it needn't be nearer the real one than the gap without."], "caution": "Some of these results are doubtful; see the notes after them.", "values": {"conductivity_W_per_m_K": 0.45, "conductivity_by_axis_W_per_m_K": {"a": 0.49, "b": 0.49, "c": 0.38}, "isotopically_pure_conductivity_W_per_m_K": 0.45, "conductivity_in_100_nm_grains_W_per_m_K": 0.39, "conductivity_by_axis_within_one_100_nm_grain_W_per_m_K": {"a": 0.41, "b": 0.41, "c": 0.34}, "frequency_below_which_heat_is_carried_in_100_nm_grains_cm-1": {"50%": 36, "90%": 92}, "percent_of_heat_by_the_lowest_three_branches_in_100_nm_grains": 34, "lattice_thermal_diffusivity_mm2_per_s": 0.35, "isochoric_heat_capacity_MJ_per_m3_K": 1.31, "heat_carriers": {"median_free_path_nm": 5.9, "median_speed_km_per_s": 1.3, "median_lifetime_ps": 5.4, "percent_of_heat_capacity_that_carries_half_the_heat": 1.2}, "frequency_below_which_heat_is_carried_cm-1": {"50%": 32, "90%": 87}, "percent_of_heat_by_frequency_cm-1": {"0 to 20": 42, "20 to 40": 25, "40 to 60": 9, "60 to 80": 9, "80 to 100": 8, "100 to 120": 1, "120 to 140": 1, "140 to 160": 1, "over 160": 5}, "percent_of_heat_by_branch": {"1": 20, "2": 20, "3": 6, "4": 15, "5": 11, "6": 4, "7 to 24": 25}, "modes_that_carry_the_most_heat": [{"branch": 2, "at": "q = (1/11, 0, 0)", "equivalent_wavevectors": 4, "frequency_cm-1": 9, "speed_km_per_s": 1.9, "lifetime_ps": 94, "percent_of_heat": 9.5}, {"branch": 1, "at": "q = (1/11, 0, 1/5)", "equivalent_wavevectors": 8, "frequency_cm-1": 9, "speed_km_per_s": 1.2, "lifetime_ps": 55, "percent_of_heat": 4.5}, {"branch": 1, "at": "q = (1/11, 0, 0)", "equivalent_wavevectors": 4, "frequency_cm-1": 9, "speed_km_per_s": 1.7, "lifetime_ps": 51, "percent_of_heat": 4.2}, {"branch": 1, "at": "q = (1/11, 1/11, 0)", "equivalent_wavevectors": 4, "frequency_cm-1": 9, "speed_km_per_s": 1.3, "lifetime_ps": 75, "percent_of_heat": 3.3}, {"branch": 3, "at": "q = (0, 0, 1/5)", "equivalent_wavevectors": 2, "frequency_cm-1": 18, "speed_km_per_s": 2.9, "lifetime_ps": 16, "percent_of_heat": 2.3}, {"branch": 1, "at": "q = (1/11, 1/11, 1/5)", "equivalent_wavevectors": 8, "frequency_cm-1": 12, "speed_km_per_s": 1.2, "lifetime_ps": 31, "percent_of_heat": 2.2}, {"branch": 2, "at": "q = (1/11, 1/11, 0)", "equivalent_wavevectors": 4, "frequency_cm-1": 14, "speed_km_per_s": 1.8, "lifetime_ps": 26, "percent_of_heat": 2.0}, {"branch": 3, "at": "q = (1/11, 0, 0)", "equivalent_wavevectors": 4, "frequency_cm-1": 16, "speed_km_per_s": 3.0, "lifetime_ps": 7.8, "percent_of_heat": 2.0}], "heat_capacity_weighted_anharmonic_linewidth_percent_of_frequency": 7.7, "cubic_forces_at_classical_thermal_displacements_percent_of_harmonic": 22, "four_phonon_percent_of_heat_carrying_phonons_scattering": 32, "tunnelling_percent_of_conductivity": 25}, "structure": {"cell": {"a": 6.285, "c": 12.105}, "sites": [["Ag", "2a", 0, 0, 0], ["Au", "2c", 0, 0.5, 0.25], ["Al", "2b", 0, 0, 0.5], ["Al", "2d", 0, 0.5, 0.75], ["Te", "8g", 0.2333, 0.2481, 0.6259]], "relaxed_in": "r²SCAN+rVV10", "starting_structure": "a calculated one from the Open Quantum Materials Database"}, "ground_state": {"method": "r²SCAN+rVV10", "program": "dft", "energy_above_hull_meV_per_atom": 26, "magnetic_order": "none"}, "notes_on_the_results": {"notes": ["The conductivity would be 44% higher without four-phonon scattering, and 1% lower in the relaxation-time approximation.", "Our own correction for the longest sound waves, which phono3py's mesh samples poorly, gives 10% of the conductivity.", "The grains' walls are taken to scatter every phonon. The conductivity in grains includes 0.11 W/(m K) of tunnelling, which was calculated again with the walls' scattering added to the modes' widths. The values by axis within one grain include tunnelling.", "Tunnelling isn't calculated again for the mean values without four-phonon scattering and with one isotope of each element, but is held at 0.11 W/(m K).", "By the fitted force constants, the lowest optical mode at Γ is 21 cm⁻¹, moving the atoms mostly perpendicular to c, with 42% of its kinetic energy on Au, 34% on Te and 23% on Ag; and the lowest mode of the waves that double the cell, at the zone-boundary point q = (0, 0, 1), is 19 cm⁻¹, moving the atoms mostly perpendicular to c, with 58% of its kinetic energy on Au, 28% on Te and 13% on Ag. Under 40 cm⁻¹ the fit can be off by tens of cm⁻¹, and can hide a weak instability. A mode can be low because its atoms are heavy, so these shares needn't show which atom is held most loosely.", "At 300 K its phonons are strongly damped. Heat then also shifts their frequencies, which is left out, and can change the value by a third or more.", "A separate calculation of its harmonic spectrum, by frozen waves, found no imaginary mode at its own wavevectors."]}, "run_times": {"this_property": ["Drawing of randomly displaced supercells: 1 s on 4 vCPUs (AMD EPYC).", "r²SCAN+rVV10 single point, 162 runs: from 5 s (24 atoms, 12 k-points) to 21 s (40 atoms, 16 k-points) on 16 vCPUs (AMD EPYC), summing to 30 min.", "r²SCAN+rVV10 single point, 20 runs (24 atoms, 9 k-points): 18 to 24 s each on 4 vCPUs (AMD EPYC), summing to 7.0 min.", "r²SCAN DFPT permittivity and Born charges with their ground state (8 atoms, 5×5×5 k-mesh, 9×9×9 k-mesh for the density and further k-points of its own for the field's response): 2.0 min on 16 vCPUs (AMD EPYC).", "phono3py and FourPhonon, phonon Boltzmann transport with three-phonon scattering and randomly sampled four-phonon processes, after a fit of force constants to given forces (8 atoms, 1,210 three-phonon q-points): 4.9 min on 16 vCPUs (AMD EPYC).", "Together these used 10 vCPU-hours."]}}